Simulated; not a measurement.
{"series": "Binding of L, with a charge of −1, to give Fe(III) with 3 × L, at a net charge of 0", "what_changes": "the ligand L", "about": "These values are gathered from the members' own records, and the series may have further members that aren't given here. A pair of members is compared in the methods that have both. The methods disagree on it if two put it in opposite orders, each by more than any stated margin, and it's otherwise too close to tell if one is within that margin. Signs are counted likewise. A percentage is null where the mean size is within the margin. Agreement between methods doesn't show that they're right.", "quantities": [{"quantity": "log₁₀ K of binding, with 12 outer waters", "methods_and_checks": ["Single points in def2-TZVPD and SMD water, with any CCSD(T) in a local approximation (DLPNO) and near its basis limit, on B3LYP-D4's structures and vibrations of the lowest forms that a learned potential proposed, at 25 °C. Any CCSD(T) has ωB97M-V's outer waters. All methods share their arrangements, which scatter by about 6 kJ/mol a solute, so small differences between members may be chance. Against 553 binding constants that were measured, or follow from measured constants, ωB97M-V's values with 12 outer waters were 2.5 powers of ten off on average (50% of their mean size), with a mean error of +1.8. The other methods' average misses were: PBE0-D3(BJ) 3.3, r²SCAN-D4 2.9, CCSD(T) 2.5 (on 131). Between like-charged cases that differ only in the ion or the ligand, the 2741 changes were off by 67% of their measured mean size, and 92% of the 1754 of a power of ten or more had the right sign. Within one oxidation state, the 2708 changes were off by 67% of their measured mean size, and 92% of the 1736 of a power of ten or more had the right sign. The check of ωB97M-V, whose marks were 2 powers of ten, 50% and 85%, was missed."], "members": [{"member": "acetate, as C₂H₃O₂⁻", "note": "[Fe(C₂H₃O₂)₂(H₂O)₄]⁺ + C₂H₃O₂⁻ ⇌ [Fe(C₂H₃O₂)₃(H₂O)₃] + H₂O.", "ωB97M-V": 3.1, "PBE0-D3(BJ)": 3.5, "r²SCAN-D4": 2.8}, {"member": "chloride, as Cl⁻", "note": "[FeCl₂(H₂O)₄]⁺ + Cl⁻ ⇌ [FeCl₃(H₂O)₃] + H₂O.", "ωB97M-V": 2.1, "PBE0-D3(BJ)": 2.1, "r²SCAN-D4": 1.9}, {"member": "cyanide, as CN⁻", "note": "[Fe(CN)₂(H₂O)₄]⁺ + CN⁻ ⇌ [Fe(CN)₃(H₂O)₃] + H₂O.", "ωB97M-V": 10.1, "PBE0-D3(BJ)": 12.1, "r²SCAN-D4": 12.5}, {"member": "fluoride, as F⁻", "note": "[FeF₂(H₂O)₄]⁺ + F⁻ ⇌ [FeF₃(H₂O)₃] + H₂O.", "ωB97M-V": 2.5, "PBE0-D3(BJ)": 2.4, "r²SCAN-D4": 2.4}, {"member": "glycinate, as C₂H₄NO₂⁻", "note": "[Fe(C₂H₄NO₂)₂(H₂O)₂]⁺ + C₂H₄NO₂⁻ ⇌ [Fe(C₂H₄NO₂)₃] + 2 H₂O.", "ωB97M-V": 5.6, "PBE0-D3(BJ)": 6.5, "r²SCAN-D4": 4.4}, {"member": "nitrate, as NO₃⁻", "note": "[Fe(NO₃)₂(H₂O)₄]⁺ + NO₃⁻ ⇌ [Fe(NO₃)₃(H₂O)₂] + 2 H₂O.", "ωB97M-V": 1.0, "PBE0-D3(BJ)": 2.4, "r²SCAN-D4": 4.2}], "agreement": {"margin": 0.5, "all methods": {"on_each_member's_sign": {"agree": 6, "disagree": 0}, "on_each_pair's_order": {"agree": 9, "disagree": 3, "too_close_to_tell": 3}}, "PBE0-D3(BJ) against ωB97M-V": {"on_each_member's_sign": {"agree": 6, "disagree": 0}, "on_each_pair's_order": {"agree": 12, "disagree": 0, "too_close_to_tell": 3}, "mean_difference": 0.767, "mean_absolute_difference_as_percent_of_the_mean_size": 19.7, "mean_absolute_difference_in_changes_between_members_as_percent_of_their_mean_size": 26.9}, "r²SCAN-D4 against ωB97M-V": {"on_each_member's_sign": {"agree": 6, "disagree": 0}, "on_each_pair's_order": {"agree": 9, "disagree": 3, "too_close_to_tell": 3}, "mean_difference": 0.633, "mean_absolute_difference_as_percent_of_the_mean_size": 30.3, "mean_absolute_difference_in_changes_between_members_as_percent_of_their_mean_size": 53.4}}}, {"quantity": "log₁₀ K of binding, with no outer waters", "methods_and_checks": ["Single points in def2-TZVPD and SMD water, with any CCSD(T) in a local approximation (DLPNO) and near its basis limit, on B3LYP-D4's structures and vibrations of the lowest forms that a learned potential proposed, at 25 °C. Each species' form was chosen by ωB97M-V, allowing for outer waters, and so needn't be its lowest without them, or in another method. Against 553 binding constants that were measured, or follow from measured constants, ωB97M-V's values with no outer waters were 9.3 powers of ten off on average (185% of their mean size), with a mean error of +9.3. The other methods' average misses were: PBE0-D3(BJ) 10.0, r²SCAN-D4 10.1, LC-ωPBE-D3(BJ) 10.4, CCSD(T) 9.1 (on 188). Between like-charged cases that differ only in the ion or the ligand, the 2741 changes were off by 121% of their measured mean size, and 93% of the 1754 of a power of ten or more had the right sign. Within one oxidation state, the 2708 changes were off by 120% of their measured mean size, and 93% of the 1736 of a power of ten or more had the right sign. The check of ωB97M-V, whose marks were 2 powers of ten, 50% and 85%, was missed."], "members": [{"member": "acetate, as C₂H₃O₂⁻", "note": "[Fe(C₂H₃O₂)₂(H₂O)₄]⁺ + C₂H₃O₂⁻ ⇌ [Fe(C₂H₃O₂)₃(H₂O)₃] + H₂O.", "ωB97M-V": 9.8, "PBE0-D3(BJ)": 10.2, "r²SCAN-D4": 11.0, "LC-ωPBE-D3(BJ)": 9.8}, {"member": "chloride, as Cl⁻", "note": "[FeCl₂(H₂O)₄]⁺ + Cl⁻ ⇌ [FeCl₃(H₂O)₃] + H₂O.", "ωB97M-V": 9.9, "PBE0-D3(BJ)": 10.7, "r²SCAN-D4": 10.9, "LC-ωPBE-D3(BJ)": 10.6}, {"member": "cyanide, as CN⁻", "note": "[Fe(CN)₂(H₂O)₄]⁺ + CN⁻ ⇌ [Fe(CN)₃(H₂O)₃] + H₂O.", "ωB97M-V": 17.6, "PBE0-D3(BJ)": 20.1, "r²SCAN-D4": 20.5, "LC-ωPBE-D3(BJ)": 20.7}, {"member": "fluoride, as F⁻", "note": "[FeF₂(H₂O)₄]⁺ + F⁻ ⇌ [FeF₃(H₂O)₃] + H₂O.", "ωB97M-V": 18.1, "PBE0-D3(BJ)": 18.1, "r²SCAN-D4": 19.3, "LC-ωPBE-D3(BJ)": 17.4}, {"member": "glycinate, as C₂H₄NO₂⁻", "note": "[Fe(C₂H₄NO₂)₂(H₂O)₂]⁺ + C₂H₄NO₂⁻ ⇌ [Fe(C₂H₄NO₂)₃] + 2 H₂O.", "ωB97M-V": 16.2, "PBE0-D3(BJ)": 16.9, "r²SCAN-D4": 16.0, "LC-ωPBE-D3(BJ)": 17.7}, {"member": "nitrate, as NO₃⁻", "note": "[Fe(NO₃)₂(H₂O)₄]⁺ + NO₃⁻ ⇌ [Fe(NO₃)₃(H₂O)₂] + 2 H₂O.", "ωB97M-V": 5.6, "PBE0-D3(BJ)": 5.0, "r²SCAN-D4": 7.5, "LC-ωPBE-D3(BJ)": 5.2}], "agreement": {"margin": 0.5, "all methods": {"on_each_member's_sign": {"agree": 6, "disagree": 0}, "on_each_pair's_order": {"agree": 12, "disagree": 0, "too_close_to_tell": 3}}, "PBE0-D3(BJ) against ωB97M-V": {"on_each_member's_sign": {"agree": 6, "disagree": 0}, "on_each_pair's_order": {"agree": 13, "disagree": 0, "too_close_to_tell": 2}, "mean_difference": 0.633, "mean_absolute_difference_as_percent_of_the_mean_size": 6.5, "mean_absolute_difference_in_changes_between_members_as_percent_of_their_mean_size": 19.7}, "r²SCAN-D4 against ωB97M-V": {"on_each_member's_sign": {"agree": 6, "disagree": 0}, "on_each_pair's_order": {"agree": 13, "disagree": 0, "too_close_to_tell": 2}, "mean_difference": 1.33, "mean_absolute_difference_as_percent_of_the_mean_size": 10.9, "mean_absolute_difference_in_changes_between_members_as_percent_of_their_mean_size": 19.7}, "LC-ωPBE-D3(BJ) against ωB97M-V": {"on_each_member's_sign": {"agree": 6, "disagree": 0}, "on_each_pair's_order": {"agree": 12, "disagree": 0, "too_close_to_tell": 3}, "mean_difference": 0.7, "mean_absolute_difference_as_percent_of_the_mean_size": 8.3, "mean_absolute_difference_in_changes_between_members_as_percent_of_their_mean_size": 27.5}}}, {"quantity": "the product's shortest bond from the centre to that ligand, in Å", "methods_and_checks": ["B3LYP-D4 in C-PCM water, with no outer waters. Each species' form was chosen by ωB97M-V, allowing for outer waters, and so needn't be its lowest without them, or in another method."], "members": [{"member": "acetate, as C₂H₃O₂⁻", "note": "In [Fe(C₂H₃O₂)₃(H₂O)₃].", "B3LYP-D4": 1.972}, {"member": "chloride, as Cl⁻", "note": "In [FeCl₃(H₂O)₃].", "B3LYP-D4": 2.292}, {"member": "cyanide, as CN⁻", "note": "In [Fe(CN)₃(H₂O)₃].", "B3LYP-D4": 1.912}, {"member": "fluoride, as F⁻", "note": "In [FeF₃(H₂O)₃].", "B3LYP-D4": 1.87}, {"member": "glycinate, as C₂H₄NO₂⁻", "note": "In [Fe(C₂H₄NO₂)₃].", "B3LYP-D4": 1.993}, {"member": "nitrate, as NO₃⁻", "note": "In [Fe(NO₃)₃(H₂O)₂].", "B3LYP-D4": 2.003}]}]}